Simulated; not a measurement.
{"formula": "SrRh6Sb4", "space_group": "P-6m2", "property": "relaxed structure and formation energy", "method": {"name": "r²SCAN", "program": "dft", "known_error": "On compounds other than oxides and halides in our tests, it missed measured formation enthalpies by 0.06 eV per atom and volumes by 1.6% on average. Its competing phases and elements may have used any of our builds. Put on one zero, their energies agreed within 0.13 meV per atom in nine of ten, but about one magnetic run in fifty ended in another state."}, "notes": ["A learned potential took the relaxation's first steps, and DFT finished it. No distortion of lower symmetry was looked for, except any that an order of spins or orbitals brings, so the crystal may be unstable against one.", "The values with spin–orbit coupling rest on a further run, with no atom moved. All the others leave it out.", "The hull is built from a list of measured and predicted phases of these elements, in the same method. Most of those were relaxed by a learned potential and then loosely by DFT, which in a few left the potential's cell as it was.", "In our tests the cohesive energies of 22 transition metals missed by 0.4 eV per atom on average, and a compound carries its elements' errors in proportion.", "The states at the Fermi level are averaged over about 0.1 eV.", "A label such as Rh1 counts that element's sites, in the structure's order.", "The formation energy is relative to fcc Sr (ferromagnetic in r²SCAN, unlike the real metal; the moments lower that metal by about 8 meV per Sr atom), fcc Rh and rhombohedral Sb.", "Our list of phases has no other structure of this formula, so none was compared."], "structure": {"cell": {"a": 7.605, "c": 4.048}, "sites": [["Sr", "1a", 0, 0, 0], ["Rh", "3j", 0.5355, 0.4645, 0], ["Rh", "3k", 0.2037, 0.7963, 0.5], ["Sb", "1c", "1/3", "2/3", 0], ["Sb", "3k", 0.8088, 0.1912, 0.5]], "relaxed_in": "r²SCAN", "before_relaxation": {"source": "a calculated one, made by putting other elements into a structure from the Materials Project or the Crystallography Open Database and relaxing it with the learned potential PET-OMat", "space_group": "P-6m2", "cell": {"a": 7.639, "c": 4.095}, "sites": [["Sr", "1a", 0, 0, 0], ["Rh", "3j", 0.5351, 0.4649, 0], ["Rh", "3k", 0.204, 0.796, 0.5], ["Sb", "1c", "1/3", "2/3", 0], ["Sb", "3k", 0.8087, 0.1913, 0.5]]}}, "values": {"formation_energy_eV_per_atom": -0.602, "energy_above_hull_meV_per_atom": 0, "cohesive_energy_eV_per_atom": 4.66, "band_gap_eV": 0.0, "states_at_fermi_level_per_eV_per_atom": 0.53, "unenhanced_sommerfeld_coefficient_mJ_per_K2_per_mol_of_atoms": 1.25, "density_g_per_cm3": 9.76, "volume_Å3_per_atom": 18.43, "magnetic_order": "none", "formation_energy_with_spin_orbit_eV_per_atom": -0.595, "band_gap_with_spin_orbit_eV": 0.0, "states_at_fermi_level_with_spin_orbit_per_eV_per_atom": 0.53, "dimensions_of_bonding": 3, "is_polar": false, "nearest_neighbours_Å": {"Rh–Sb": 2.6, "Sr–Sb": 3.23}, "neighbours": {"Sr": "6 Sb at 3.23 Å and 6 Rh at 3.36 Å", "Rh1": "5 Sb (1 at 2.66 and 4 at 2.71 Å) and 6 Rh (2 at 2.99 and 4 at 3.09 Å)", "Rh2": "4 Sb (2 at 2.60 and 2 at 2.65 Å), 6 Rh (2 at 2.96 and 4 at 3.09 Å) and 2 Sr at 3.36 Å", "Sb1": "9 Rh (6 at 2.65 and 3 at 2.66 Å) [tricapped trigonal prism]", "Sb2": "6 Rh (2 at 2.60 and 4 at 2.71 Å), 2 Sr at 3.23 Å and 2 Sb at 3.24 Å"}, "lowest_mixture_of_other_formulas": [{"formula": "Sr2Rh12Sb7", "space_group": "P-6", "share_of_atoms": 0.764, "formation_energy_eV_per_atom": -0.578, "structure_is_from": "Alexandria"}, {"formula": "RhSb", "space_group": "Pnma", "share_of_atoms": 0.145, "formation_energy_eV_per_atom": -0.524, "structure_is_from": "the Materials Project"}, {"formula": "SrRh2Sb2", "space_group": "P4/nmm", "share_of_atoms": 0.091, "formation_energy_eV_per_atom": -0.785, "structure_is_from": "OQMD"}], "energy_above_that_mixture_meV_per_atom": -13}, "notes_on_the_results": {"notes": ["The relaxed crystal is itself among the listed phases, one built by analogy.", "No lower state came from starting with parallel spins."]}, "run_times": {"relaxation_and_ground_state": ["r²SCAN single point, 5 runs (11 atoms): from 12 s (225 k-points, light settings) to 32 s (588 k-points) on 4 vCPUs (AMD EPYC), summing to 1.8 min.", "r²SCAN relaxation (11 atoms, 225 k-points, 4 steps): 10 s on 16 vCPUs (AMD EPYC).", "r²SCAN single point with band energies (11 atoms, 250 k-points, bands at 120 k-points): 20 s on 16 vCPUs (AMD EPYC).", "r²SCAN single point with density of states (11 atoms, 112 k-points, 896-point k-mesh for the density of states): 29 s on 4 vCPUs (AMD EPYC).", "r²SCAN+SOC single point with density of states (11 atoms, 112 k-points, 896-point k-mesh for the density of states): 38 s on 16 vCPUs (AMD EPYC).", "Together these used 27 vCPU-minutes."]}}